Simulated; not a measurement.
{"formula": "Ce3(BO3)S3", "space_group": "P-1", "property": "Bader charges", "method": {"name": "r²SCAN, with Bader's analysis of the density", "program": "our DFT code", "known_error": "In our tests on over 100 crystals, our DFT code's and VASP's mean charges of an element differed by 0.01 e in the median, and by about 0.3 e at most, in perchlorates, where our DFT code's match a calculation with all the electrons."}, "notes": ["Sites are numbered by element in the order of the structure's list, and are given only where an element's atoms differ by 0.05 e or more.", "A Bader charge is not an oxidation state: in a salt it's usually smaller, and in an alloy it also counts how the atoms share the space.", "Our own script averages the atoms' charges, and gives any maximum of the density on a bond between two like atoms of a non-metal or metalloid to those atoms.", "The remaining notes are on the crystal's structure and ground state.", "r²SCAN leaves the 4f electron of trivalent Ce at the Fermi level, which can make an insulator a metal. A partly filled 4f shell has several states in r²SCAN, and a calculation can end in one that is up to 0.1 eV per atom above the lowest.", "Beside the open 4f shell of trivalent Ce, Eu or Yb, the gap in r²SCAN usually opens at the 4f levels, and was 4 to 8 times too narrow in our tests on five oxides.", "r²SCAN can choose the wrong magnetic order, or give one to a crystal that really has none."], "caution": "The crystal's structure or ground state is in some doubt; see the notes after the results.", "values": {"mean_charges_e": {"Ce": 2.01, "B": 2.4, "O": -1.54, "S": -1.27}, "charges_of_unlike_sites_e": {"Ce1": 2.09, "Ce2": 2.02, "Ce3": 1.93, "S1": -1.24, "S2": -1.27, "S3": -1.3}, "mean_basin_volumes_Å3": {"Ce": 19.1, "B": 1.6, "O": 14.4, "S": 27.9}}, "structure": {"cell": {"a": 4.139, "b": 7.824, "c": 11.476, "alpha": 91.16, "beta": 91.44, "gamma": 90.42}, "sites": [["Ce", "2i", 0.2249, 0.2427, 0.0072], ["Ce", "2i", 0.2303, 0.6317, 0.6751], ["Ce", "2i", 0.2671, 0.1404, 0.6465], ["B", "2i", 0.391, 0.5592, 0.1505], ["O", "2i", 0.2647, 0.6245, 0.0491], ["O", "2i", 0.2812, 0.405, 0.1908], ["O", "2i", 0.3322, 0.366, 0.8011], ["S", "2i", 0.2346, 0.6275, 0.417], ["S", "2i", 0.252, 0.1147, 0.394], ["S", "2i", 0.2526, 0.9383, 0.8612]], "relaxed_in": "r²SCAN", "starting_structure": "a guess, made by putting other elements into another crystal's structure, and relaxing or resizing it with learned potentials"}, "ground_state": {"method": "r²SCAN", "program": "our DFT code", "energy_above_hull_meV_per_atom": 0, "magnetic_order": "ferromagnetic", "kind_of_order_is_decided_in_this_method": false}, "notes_on_the_results": {"notes": ["The remaining notes are on the crystal's structure and ground state.", "The magnetic order is undecided, since the lowest states are too close to rank with confidence.", "The gap depends on the order: in r²SCAN and on the same k-points, another state, with opposed spins and no net moment, has a gap that is 0.08 eV wider."]}, "run_times": {"this_property": ["Our DFT code, r²SCAN single point with Bader charges, with its SCF unconverged (20 atoms, 120 k-points, spin-polarised): 3.5 min on 16 vCPUs (AMD EPYC).", "Our DFT code, r²SCAN single point with Bader charges (20 atoms, 120 k-points, spin-polarised): 30 min on 16 vCPUs (Intel Xeon).", "Together these used 8.9 vCPU-hours."]}}